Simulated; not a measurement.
{"formula": "LaTa2O5N", "space_group": "P2_1", "property": "electric field gradients and quadrupole couplings", "method": {"name": "r²SCAN", "program": "dft", "known_error": "In our tests on 74 crystals, 83 quadrupole couplings of various elements lay typically 10% from the measured ones, and within 25% four times in five, though small ones can be far off."}, "notes": ["The gradients are for atoms at rest. Vzz is the tensor's principal value of largest size. A coupling is the size of eQVzz/h, for the isotope's tabulated quadrupole moment Q (Stone, IAEA, INDC(NDS)-0833, 2021). A site's number counts its element's sites in the structure's order.", "Spin–orbit coupling is left out, which can move the gradients at and beside Ta. In our tests it moved some heavy elements' by next to nothing, and Bi's in Bi₂Se₃ by over half.", "The remaining notes are on the crystal's structure and ground state.", "The gap in r²SCAN is typically 20 to 30% too narrow, by our tests."], "caution": "Some of these results are doubtful; see the notes after them.", "structure": {"cell": {"a": 5.508, "b": 11.182, "c": 7.665, "beta": 90.1}, "sites": [["La", "2a", 0.2038, 0, -0.0008], ["La", "2a", 0.2912, 0.9258, 0.5009], ["Ta", "2a", 0.2072, 0.3189, 0.2525], ["Ta", "2a", 0.2222, 0.3249, 0.747], ["Ta", "2a", 0.2864, 0.6178, 0.7436], ["Ta", "2a", 0.2912, 0.61, 0.253], ["O", "2a", 0.0248, 0.496, 0.2853], ["O", "2a", 0.0307, 0.4921, 0.7165], ["O", "2a", 0.1059, 0.3474, 0.9994], ["O", "2a", 0.1199, 0.7556, 0.2987], ["O", "2a", 0.2089, 0.6099, 0.0012], ["O", "2a", 0.3789, 0.1739, 0.1916], ["O", "2a", 0.3818, 0.1762, 0.809], ["O", "2a", 0.3998, 0.5907, 0.4989], ["O", "2a", 0.4749, 0.4468, 0.2139], ["O", "2a", 0.4885, 0.4375, 0.788], ["N", "2a", 0.1245, 0.7603, 0.6997], ["N", "2a", 0.2979, 0.3216, 0.5008]], "relaxed_in": "r²SCAN", "starting_structure": "a calculated one from the Materials Project"}, "values": {"sites": {"La1": {"Vzz_1e21_V_per_m2": 16.9, "asymmetry": 0.25, "isotope": "139La", "quadrupole_coupling_size_MHz": 84.2, "highest_NQR_line_MHz": 17.9}, "La2": {"Vzz_1e21_V_per_m2": 13.8, "asymmetry": 0.31, "isotope": "139La", "quadrupole_coupling_size_MHz": 68.6, "highest_NQR_line_MHz": 14.6}, "Ta1": {"Vzz_1e21_V_per_m2": -27.4, "asymmetry": 0.91, "isotope": "181Ta", "quadrupole_coupling_size_MHz": 2099, "highest_NQR_line_MHz": 410}, "Ta2": {"Vzz_1e21_V_per_m2": -30.5, "asymmetry": 0.36, "isotope": "181Ta", "quadrupole_coupling_size_MHz": 2335, "highest_NQR_line_MHz": 493}, "Ta3": {"Vzz_1e21_V_per_m2": 4.1, "asymmetry": 0.76, "isotope": "181Ta", "quadrupole_coupling_size_MHz": 314, "highest_NQR_line_MHz": 63.1}, "Ta4": {"Vzz_1e21_V_per_m2": -4.94, "asymmetry": 0.54, "isotope": "181Ta", "quadrupole_coupling_size_MHz": 379, "highest_NQR_line_MHz": 78.7}, "O1": {"Vzz_1e21_V_per_m2": -1.39, "asymmetry": 0.85, "isotope": "17O", "quadrupole_coupling_size_MHz": 0.861, "highest_NQR_line_MHz": 0.233}, "O2": {"Vzz_1e21_V_per_m2": -1.82, "asymmetry": 0.97, "isotope": "17O", "quadrupole_coupling_size_MHz": 1.13, "highest_NQR_line_MHz": 0.3}, "O3": {"Vzz_1e21_V_per_m2": 2.07, "asymmetry": 0.9, "isotope": "17O", "quadrupole_coupling_size_MHz": 1.28, "highest_NQR_line_MHz": 0.345}, "O4": {"Vzz_1e21_V_per_m2": -2.68, "asymmetry": 0.45, "isotope": "17O", "quadrupole_coupling_size_MHz": 1.66, "highest_NQR_line_MHz": 0.481}, "O5": {"Vzz_1e21_V_per_m2": -2.7, "asymmetry": 0.57, "isotope": "17O", "quadrupole_coupling_size_MHz": 1.67, "highest_NQR_line_MHz": 0.475}, "O6": {"Vzz_1e21_V_per_m2": -2.44, "asymmetry": 0.98, "isotope": "17O", "quadrupole_coupling_size_MHz": 1.51, "highest_NQR_line_MHz": 0.401}, "O7": {"Vzz_1e21_V_per_m2": -2.8, "asymmetry": 0.47, "isotope": "17O", "quadrupole_coupling_size_MHz": 1.73, "highest_NQR_line_MHz": 0.5}, "O8": {"Vzz_1e21_V_per_m2": 2.5, "asymmetry": 0.4, "isotope": "17O", "quadrupole_coupling_size_MHz": 1.55, "highest_NQR_line_MHz": 0.451}, "O9": {"Vzz_1e21_V_per_m2": -1.72, "asymmetry": 0.47, "isotope": "17O", "quadrupole_coupling_size_MHz": 1.06, "highest_NQR_line_MHz": 0.307}, "O10": {"Vzz_1e21_V_per_m2": -1.59, "asymmetry": 0.56, "isotope": "17O", "quadrupole_coupling_size_MHz": 0.985, "highest_NQR_line_MHz": 0.28}, "N1": {"Vzz_1e21_V_per_m2": -1.84, "asymmetry": 0.47, "Vzz_axis": "at 16° to its shortest bond (to Ta)", "isotope": "14N", "quadrupole_coupling_size_MHz": 0.91, "highest_NQR_line_MHz": 0.789}, "N2": {"Vzz_1e21_V_per_m2": -3.25, "asymmetry": 0.54, "Vzz_axis": "along c", "isotope": "14N", "quadrupole_coupling_size_MHz": 1.6, "highest_NQR_line_MHz": 1.42}}}, "ground_state": {"method": "r²SCAN", "program": "dft", "energy_above_hull_meV_per_atom": 26, "magnetic_order": "none"}, "notes_on_the_results": {"notes": ["By Löwdin's projections, N1's p orbital along the axis of Vzz holds 1.40 electrons, and the two across it 1.39 each on average; N2's p orbital along the axis of Vzz holds 1.46 electrons, and the two across it 1.36 each on average. These counts move charge from anions to cations, so they compare only between sites with like neighbours, and to about 0.03 electron. In our tests an imbalance of under 0.2 electron followed the gradient poorly.", "Where the asymmetry is near 1, Vzz's sign and axis say little."]}, "run_times": {"this_property": ["r²SCAN single point with electric field gradients (36 atoms, 84 k-points): 41 s on 16 vCPUs (AMD EPYC).", "r²SCAN single point (36 atoms, 84 k-points): 40 s on 16 vCPUs (AMD EPYC).", "Together these used 22 vCPU-minutes."]}}